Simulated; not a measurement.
{"series": "on several surfaces: first SiHCl₃ binds at X–H and loses Cl as HCl; then the grafted group loses Cl as HCl to another X–H; and in this step the grafted group loses Cl as HCl to another X–H", "what_changes": "the surface", "about": "These values are gathered from the members' own records, and the series may have further members that aren't given here. A pair of members is compared in the methods that have both. The methods disagree on it if two put it in opposite orders, each by more than any stated margin, and it's otherwise too close to tell if one is within that margin. Signs are counted likewise. A percentage is null where the mean size is within the margin. Agreement between methods doesn't show that they're right.", "quantities": [{"quantity": "the largest rise on the whole way from the reactants to the products, any desorption included, in eV", "methods_and_checks": [{"for": ["amorphous SiO₂ with 4.1 OH per nm²"], "about": "Plane-wave PAW DFT on slabs in the DFT code, with no zero-point terms. A learned potential proposed the structures, r²SCAN+rVV10 converged them, and any other method is a single point on those. This sort of step missed our check against measurements. Against 4 measured apparent activation energies, of silanes with silica's OH and of water with Al–CH₃, with zero-point terms added, r²SCAN+rVV10 was off by 0.27 eV on average (31% of their mean size), and too low in 2. On the same structures the error was 0.26 eV (30%) in HSE06-D3(BJ), 0.28 eV (33%) in rev-vdW-DF2, 0.48 eV (56%) in RPBE. Of 5 differences over 0.3 eV between those cases, r²SCAN+rVV10 had the right sign in 3, and was off by 0.45 eV (55%) on average. One reference was measured in supercritical CO₂, and one is our slope through two measured rates. No barrier of a metal precursor, or on a nitride, was checked. As a rough test of energies, one molecule's ligand exchanges in r²SCAN+rVV10 released this share of a whole cycle's measured heat, which includes the film's condensation: 72% for Al₂O₃. RPBE has no dispersion term, so can put a state that dispersion binds, as it does a large adsorbed molecule, far too high. The methods' agreement is therefore also counted without it. A value “on a cluster” is a hybrid's on the slab, corrected to the named method on a cluster that is cut from it, and so isn't independent of that hybrid's."}, {"for": ["hydroxylated α-Al₂O₃(0001), with 15.3 bridging OH per nm²"], "about": "Plane-wave PAW DFT on slabs in the DFT code, with no zero-point terms. A learned potential proposed the structures, r²SCAN+rVV10 converged them, and any other method is a single point on those. This sort of step missed our check against measurements. Against 4 measured apparent activation energies, of silanes with silica's OH and of water with Al–CH₃, with zero-point terms added, r²SCAN+rVV10 was off by 0.27 eV on average (31% of their mean size), and too low in 2. On the same structures the error was 0.26 eV (30%) in HSE06-D3(BJ), 0.28 eV (33%) in rev-vdW-DF2, 0.48 eV (56%) in RPBE. Of 5 differences over 0.3 eV between those cases, r²SCAN+rVV10 had the right sign in 3, and was off by 0.45 eV (55%) on average. One reference was measured in supercritical CO₂, and one is our slope through two measured rates. No barrier of a metal precursor, or on a nitride, was checked. As a rough test of energies, one molecule's ligand exchanges in r²SCAN+rVV10 released this share of a whole cycle's measured heat, which includes the film's condensation: 72% for Al₂O₃. RPBE has no dispersion term, so can put a state that dispersion binds, as it does a large adsorbed molecule, far too high. The methods' agreement is therefore also counted without it."}], "members": [{"member": "amorphous SiO₂ with 4.1 OH per nm²", "note": "Its own record lists a doubt. Its step draws two distant sites together, and its energies may be far lower at a closer pair. Its first exchange was kept to paired silanols, and so may be at another site than that exchange's own record has. It lies at whichever site of one amorphous patch its own search chose, so a difference from another member can be that of their sites.", "r²SCAN+rVV10": 2.16, "CCSD(T) on a cluster": 2.31, "HSE06-D3(BJ)": 2.24, "rev-vdW-DF2": 2.02, "RPBE": 2.36, "ωB97M-V": 2.27}, {"member": "hydroxylated α-Al₂O₃(0001), with 15.3 bridging OH per nm²", "note": "Its own record lists a doubt.", "r²SCAN+rVV10": 0.89, "HSE06-D3(BJ)": 0.9, "rev-vdW-DF2": 0.81, "RPBE": 0.73, "ωB97M-V": 0.88}], "agreement": {"margin": 0.03, "all methods but CCSD(T) on a cluster and RPBE": {"on_each_member's_sign": {"agree": 2, "disagree": 0}, "on_each_pair's_order": {"agree": 1, "disagree": 0}}, "all methods": {"on_each_member's_sign": {"agree": 2, "disagree": 0}, "on_each_pair's_order": {"agree": 1, "disagree": 0}}, "HSE06-D3(BJ) against r²SCAN+rVV10": {"on_each_member's_sign": {"agree": 2, "disagree": 0}, "on_each_pair's_order": {"agree": 1, "disagree": 0}, "mean_difference": 0.045, "mean_absolute_difference_as_percent_of_the_mean_size": 3.0, "mean_absolute_difference_in_changes_between_members_as_percent_of_their_mean_size": 5.5}, "rev-vdW-DF2 against r²SCAN+rVV10": {"on_each_member's_sign": {"agree": 2, "disagree": 0}, "on_each_pair's_order": {"agree": 1, "disagree": 0}, "mean_difference": -0.11, "mean_absolute_difference_as_percent_of_the_mean_size": 7.2, "mean_absolute_difference_in_changes_between_members_as_percent_of_their_mean_size": 4.7}, "ωB97M-V against r²SCAN+rVV10": {"on_each_member's_sign": {"agree": 2, "disagree": 0}, "on_each_pair's_order": {"agree": 1, "disagree": 0}, "mean_difference": 0.05, "mean_absolute_difference_as_percent_of_the_mean_size": 3.9, "mean_absolute_difference_in_changes_between_members_as_percent_of_their_mean_size": 9.4}, "RPBE against r²SCAN+rVV10": {"on_each_member's_sign": {"agree": 2, "disagree": 0}, "on_each_pair's_order": {"agree": 1, "disagree": 0}, "mean_difference": 0.02, "mean_absolute_difference_as_percent_of_the_mean_size": 11.8, "mean_absolute_difference_in_changes_between_members_as_percent_of_their_mean_size": 28.3}}}, {"quantity": "the reaction energy, in eV", "methods_and_checks": [{"for": ["amorphous SiO₂ with 4.1 OH per nm²"], "about": "Plane-wave PAW DFT on slabs in the DFT code, with no zero-point terms. A learned potential proposed the structures, r²SCAN+rVV10 converged them, and any other method is a single point on those. This sort of step missed our check against measurements. Against 4 measured apparent activation energies, of silanes with silica's OH and of water with Al–CH₃, with zero-point terms added, r²SCAN+rVV10 was off by 0.27 eV on average (31% of their mean size), and too low in 2. On the same structures the error was 0.26 eV (30%) in HSE06-D3(BJ), 0.28 eV (33%) in rev-vdW-DF2, 0.48 eV (56%) in RPBE. Of 5 differences over 0.3 eV between those cases, r²SCAN+rVV10 had the right sign in 3, and was off by 0.45 eV (55%) on average. One reference was measured in supercritical CO₂, and one is our slope through two measured rates. No barrier of a metal precursor, or on a nitride, was checked. As a rough test of energies, one molecule's ligand exchanges in r²SCAN+rVV10 released this share of a whole cycle's measured heat, which includes the film's condensation: 72% for Al₂O₃. RPBE has no dispersion term, so can put a state that dispersion binds, as it does a large adsorbed molecule, far too high. The methods' agreement is therefore also counted without it. A value “on a cluster” is a hybrid's on the slab, corrected to the named method on a cluster that is cut from it, and so isn't independent of that hybrid's."}, {"for": ["hydroxylated α-Al₂O₃(0001), with 15.3 bridging OH per nm²"], "about": "Plane-wave PAW DFT on slabs in the DFT code, with no zero-point terms. A learned potential proposed the structures, r²SCAN+rVV10 converged them, and any other method is a single point on those. This sort of step missed our check against measurements. Against 4 measured apparent activation energies, of silanes with silica's OH and of water with Al–CH₃, with zero-point terms added, r²SCAN+rVV10 was off by 0.27 eV on average (31% of their mean size), and too low in 2. On the same structures the error was 0.26 eV (30%) in HSE06-D3(BJ), 0.28 eV (33%) in rev-vdW-DF2, 0.48 eV (56%) in RPBE. Of 5 differences over 0.3 eV between those cases, r²SCAN+rVV10 had the right sign in 3, and was off by 0.45 eV (55%) on average. One reference was measured in supercritical CO₂, and one is our slope through two measured rates. No barrier of a metal precursor, or on a nitride, was checked. As a rough test of energies, one molecule's ligand exchanges in r²SCAN+rVV10 released this share of a whole cycle's measured heat, which includes the film's condensation: 72% for Al₂O₃. RPBE has no dispersion term, so can put a state that dispersion binds, as it does a large adsorbed molecule, far too high. The methods' agreement is therefore also counted without it."}], "members": [{"member": "amorphous SiO₂ with 4.1 OH per nm²", "note": "Its own record lists a doubt. Its step draws two distant sites together, and its energies may be far lower at a closer pair. Its first exchange was kept to paired silanols, and so may be at another site than that exchange's own record has. It lies at whichever site of one amorphous patch its own search chose, so a difference from another member can be that of their sites.", "r²SCAN+rVV10": 1.16, "HSE06-D3(BJ)": 1.25, "rev-vdW-DF2": 1.06, "RPBE": 1.0, "ωB97M-V": 1.1}, {"member": "hydroxylated α-Al₂O₃(0001), with 15.3 bridging OH per nm²", "note": "Its own record lists a doubt.", "r²SCAN+rVV10": 0.89, "HSE06-D3(BJ)": 0.9, "rev-vdW-DF2": 0.81, "RPBE": 0.4, "ωB97M-V": 0.88}], "agreement": {"margin": 0.03, "all methods but RPBE": {"on_each_member's_sign": {"agree": 2, "disagree": 0}, "on_each_pair's_order": {"agree": 1, "disagree": 0}}, "all methods": {"on_each_member's_sign": {"agree": 2, "disagree": 0}, "on_each_pair's_order": {"agree": 1, "disagree": 0}}, "HSE06-D3(BJ) against r²SCAN+rVV10": {"on_each_member's_sign": {"agree": 2, "disagree": 0}, "on_each_pair's_order": {"agree": 1, "disagree": 0}, "mean_difference": 0.05, "mean_absolute_difference_as_percent_of_the_mean_size": 4.9, "mean_absolute_difference_in_changes_between_members_as_percent_of_their_mean_size": 29.6}, "rev-vdW-DF2 against r²SCAN+rVV10": {"on_each_member's_sign": {"agree": 2, "disagree": 0}, "on_each_pair's_order": {"agree": 1, "disagree": 0}, "mean_difference": -0.09, "mean_absolute_difference_as_percent_of_the_mean_size": 8.8, "mean_absolute_difference_in_changes_between_members_as_percent_of_their_mean_size": 7.4}, "ωB97M-V against r²SCAN+rVV10": {"on_each_member's_sign": {"agree": 2, "disagree": 0}, "on_each_pair's_order": {"agree": 1, "disagree": 0}, "mean_difference": -0.035, "mean_absolute_difference_as_percent_of_the_mean_size": 3.4, "mean_absolute_difference_in_changes_between_members_as_percent_of_their_mean_size": 18.5}, "RPBE against r²SCAN+rVV10": {"on_each_member's_sign": {"agree": 2, "disagree": 0}, "on_each_pair's_order": {"agree": 1, "disagree": 0}, "mean_difference": -0.325, "mean_absolute_difference_as_percent_of_the_mean_size": 31.7, "mean_absolute_difference_in_changes_between_members_as_percent_of_their_mean_size": 122.2}}}]}